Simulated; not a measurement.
{"series": "The residual resistivity of Ta (bcc) with Ge on sites of Ta", "what_changes": "their number", "about": "These values are gathered from the members' own records, and the series may have further members that aren't given here. A pair of members is compared in the methods that have both. The methods disagree on it if two put it in opposite orders, each by more than any stated margin, and it's otherwise too close to tell if one is within that margin. Signs are counted likewise. A percentage is null where the mean size is within the margin. Agreement between methods doesn't show that they're right.", "quantities": [{"quantity": "the residual resistivity, in µΩ·cm", "methods_and_checks": ["The Kubo–Greenwood formula on plane-wave DFT in VASP, with our own extrapolation from an added scattering rate η to none, in three random supercells of about 200 sites, with their atoms at rest after relaxations by a learned potential and then PBEsol. The cells' scatter leaves a value unsure by several per cent or more, in all the methods alike, so close members' order is unsure. We didn't calculate whether a crystal would hold so much disorder. We compared about 680 of our results with about 3 defects for each 100 sites, in PBEsol, with the dilute limit by another method and program, which they needn't match exactly. In hosts with ample carriers, about 530 defects with no spin gave a median of 0.99 times that limit, with four fifths between 0.78 and 1.22 times, and all between 0.3 and 2.5. Another 70 weak scatterers, whose limit is under 5 µΩ·cm, gave 0.8 to 2.3 times, and 34 that were run with spin 0.2 to 1.9. In semimetals and other hosts with few carriers, 46 gave 0.1 to 3.3 times. That leaves out the cases that we call unresolved and ten whose guests lay in another place, and no larger amount was compared. The functionals share these errors, so their spread is no bound on them. This method narrowly passed its lab check on crystals. r²SCAN (or PBEsol, for three with moments) was off by a factor of 1.32 on average, where our limit for passing is 1.35, against the measured residual resistivities of 21 crystals with 2 to 26% of vacancies or solutes. It gave 0.6 to 1.3 times the measured value, but 3.5 times for one nitride whose perfect crystal is unstable. It put in the right order all ten pairs that differ only in amount, and whose measured values differ by over 20%. None had interstitials or exchanged atoms, and none was of NiAl, TiN, Ru, Mo, Rh or Ir."], "members": [{"member": "3.0 for each 100 of all its sites", "r²SCAN": 17.0, "PBEsol": 16.9, "LDA": 17.0}, {"member": "6.0 for each 100 of all its sites", "r²SCAN": 35.4, "PBEsol": 34.2, "LDA": 33.5}, {"member": "12.0 for each 100 of all its sites", "r²SCAN": 70.4, "PBEsol": 67.8, "LDA": 66.6}], "agreement": {"margin": 2.0, "all methods": {"on_each_member's_sign": {"agree": 3, "disagree": 0}, "on_each_pair's_order": {"agree": 3, "disagree": 0}}, "PBEsol against r²SCAN": {"on_each_member's_sign": {"agree": 3, "disagree": 0}, "on_each_pair's_order": {"agree": 3, "disagree": 0}, "mean_difference": -1.3, "mean_absolute_difference_as_percent_of_the_mean_size": 3.2, "mean_absolute_difference_in_changes_between_members_as_percent_of_their_mean_size": 4.7}, "LDA against r²SCAN": {"on_each_member's_sign": {"agree": 3, "disagree": 0}, "on_each_pair's_order": {"agree": 3, "disagree": 0}, "mean_difference": -1.9, "mean_absolute_difference_as_percent_of_the_mean_size": 4.6, "mean_absolute_difference_in_changes_between_members_as_percent_of_their_mean_size": 7.1}}}]}